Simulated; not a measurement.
{"formula": "Sr2Ni4GeP3", "space_group": "P-4m2", "property": "orbital make-up of the electronic states", "method": {"name": "r²SCAN, with Löwdin's projections of the states", "program": "our DFT code", "known_error": "In our tests on 61 crystals, our DFT code and VASP agreed within 0.05 eV on a centre and 1 point on a share nine times in ten, but another choice of orbitals often changes a share by 10 to 60% of itself, and typically moves a centre by 0.1 eV, or by 0.3 for an early metal's d and 0.7 for a metal's p."}, "notes": ["Our DFT code projects the states on free atoms' orbitals, made orthogonal by Löwdin's method, and our own script averages over energy, so counts and shares are approximate.", "A shell's centre is the mean energy of the middle 80% of its filled states, over all its element's atoms, and its marks are the means around their 10% and 90% points. Its count includes its share of the bonds, so a formally empty shell has one too.", "Energies are from the Fermi level, and states are counted down to −12 eV, or −17 for Ge 4s, Ge 4p and P 3p. A shell may have gaps between its marks, so its centre is a mean and needn't be a level. Weight in a distant band can pull a mark far out, and the centre too.", "Densities of states are of both spins, and are converged to about 5%, except beside narrow peaks and in dips. Those at the Fermi level are averaged over about 0.1 eV, so beside a steep edge they take in its tail.", "The rest of the states lies in shells that aren't named, such as most elements' outer s, or in no orbital, as between the atoms. Most metals' empty p shells aren't projected on, so their neighbours' counts and shares take in part of that weight.", "The empty d shell of Sr is projected on for the shares, and not for the counts.", "The d shell of Sr is wide enough to take in part of the neighbours' states, so its weight at the Fermi level can be too high."], "structure": {"cell": {"a": 4.061, "c": 9.545}, "sites": [["Sr", "2g", 0, 0.5, 0.2467], ["Ni", "1a", 0, 0, 0], ["Ni", "1b", 0.5, 0.5, 0], ["Ni", "2g", 0, 0.5, 0.6243], ["Ge", "1c", 0.5, 0.5, 0.5], ["P", "1d", 0, 0, 0.5], ["P", "2g", 0, 0.5, 0.8773]], "relaxed_in": "r²SCAN", "starting_structure": "a calculated one from the Alexandria database"}, "values": {"filled_shells": {"Ni 3d": {"electrons_per_atom": 8.9, "centre_eV": -2.1, "lower_mark_eV": -3.9, "upper_mark_eV": -0.8}, "Ge 4s": {"electrons_per_atom": 1.6, "centre_eV": -8.78, "lower_mark_eV": -11.4, "upper_mark_eV": -3.1}, "Ge 4p": {"electrons_per_atom": 3.0, "centre_eV": -3.52, "lower_mark_eV": null, "upper_mark_eV": -0.7}, "P 3p": {"electrons_per_atom": 4.1, "centre_eV": -4.0, "lower_mark_eV": -5.8, "upper_mark_eV": -0.9}}, "states_at_the_fermi_level_per_eV_per_atom": 0.57, "mean_states_per_eV_per_atom_in_ranges_from_the_fermi_level": {"−1.5 to 0 eV": 0.79, "−0.3 to 0 eV": 0.66, "0 to 0.3 eV": 0.51, "0 to 1.5 eV": 0.36}, "shares_at_the_fermi_level_percent": {"Ni 3d": 51, "P 3p": 22, "Sr 4d": 12, "Ge 4p": 5, "Ge 4s": 2, "the rest": 8}, "states_at_the_fermi_level_per_eV_per_atom_of_its_element": {"Sr 4d": 0.35, "Ni 3d": 0.73, "Ge 4s": 0.1, "Ge 4p": 0.29, "P 3p": 0.43}}, "ground_state": {"method": "r²SCAN", "program": "our DFT code", "energy_above_hull_meV_per_atom": 82, "magnetic_order": "none"}, "notes_on_the_results": {"notes": ["Part of Ge 4p lies far down, among the s bands, which pull its lower mark down to −7.9 eV, so that isn't given as a value.", "Within 1.5 eV of the Fermi level the density of states, per eV and atom and averaged over about 0.1 eV, is highest (1.35) at the lower end of that range. Within 1.5 eV of the Fermi level it is lowest (0.22) at the upper end of that range."]}, "run_times": {"this_property": ["Our DFT code, r²SCAN single point with density of states, 2 runs (10 atoms, 324 k-points, 1,792-point k-mesh for the density of states): 17 to 20 s each on 16 vCPUs (AMD EPYC).", "Of these, the runs added for the analysis of the shells (methods run: r²SCAN) used 5.3 vCPU-minutes.", "Of these, the runs added for the analysis of the Fermi level (methods run: r²SCAN) used 4.5 vCPU-minutes.", "A calculation may also rest on runs that weren't added for it."]}}